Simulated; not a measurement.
{"material": "HfO2 with Mn on 9.38% of the cation sites and compensating vacancies on 4.69% of the O sites, stress-free", "series": ["HfO2 with 3 X on cation sites and 3 anion vacancies, in a cell of 32 formula units, stress-free: the element X changes", "Fluorite oxides with 3 Mn on cation sites and 3 anion vacancies, in a cell of 32 formula units, stress-free: the host changes", "HfO2 with n Mn on cation sites and n anion vacancies, in a cell of 32 formula units, stress-free: the number n changes"], "method": "Plane-wave PAW DFT in our DFT code, with static nuclei, in a neutral periodic cell of 32 formula units, Hf29Mn3O61. Structures were searched with the learned potential PET-MAD, which also proposed the steps, and relaxed on r²SCAN+rVV10's forces at the k-point (¼, ¼, ¼). Values in r²SCAN, PBEsol and LDA are each relaxed again in that functional, on its own lattice, and HSE06's are single points on the r²SCAN+rVV10 structures. Energies, gaps and charges are taken on four k-points that include Γ, after a search for lower electronic states, which also tries spin in the main method, and in the others if the gap is narrow. A gap is between the last filled and the first empty level there, a defect's included. The smooth cutoff is centred at 570 eV, or 510 eV in HSE06. The cell's edges are free and its angles held. The polar phase's long axis is a, its polar and spacer layers alternate along b, and its polar axis is c. Space groups are those of the pure oxides. The starting state was tested for a plateau by relaxing its atoms further, towards 0.001 eV/Å, and then its cell if they moved, and any fall of over 0.5 meV per formula unit was kept. The reversed states and any minimum on a route weren't tested so. The cations are in one fixed quasi-random arrangement. The moments of Mn start high and parallel, and there is no Hubbard U. The search for lower states seldom changes that order, though opposed moments can lie lower, and by unlike amounts in different structures. Coordinations are Hoppe's effective ones, with their weighted bond lengths. The dopants' and vacancies' sites aren't searched again in the reversed state, so it can differ in energy. Uniform reversal is a climbing elastic band on which the rows of anions along c are held in step, as is the ions' net shift along a and b. The atoms are otherwise free. A barrier is its top over the starting state. That top wasn't tested for a second unstable direction, so a lower way may lie beside it. The polarisation is half the charge that a reversal moves along c, by Berry phases. Those phases, and the images' and the reversed state's energies, are at (¼, ¼, ¼). The steepest slope is the field along c at which the band's own path would run downhill throughout. Nothing is relaxed in a field, so it only estimates the intrinsic coercive field. Real films switch by nuclei and moving walls, at lower fields. The free path holds no atoms, and its barrier depends on the cell's size. It was searched with PET-MAD, on which its way between the saddles rests. The other methods have only the saddle that is highest in the main one.", "known_errors": ["The checks against measurements give mean differences, for r²SCAN+rVV10 unless another method is named. Our marks were set beforehand. A value's is in brackets, and changes between compositions or stresses have to be within 50% of their size, with 80% going the right way.", "The polarisation by the tetragonal route, against spontaneous ones inferred from Y-doped HfO2 films: 12% off on 3 values (mark 20%). This met our marks.", "That polarisation, against √3 times the remanent one of (111) HfO2 films with Ce, Y or Zr: 2.1 times as large on 5 values (mark 20%); the changes are 46% off; 2 of 2 go the right way. This missed our marks. A remanent value counts only the part of a film that is polar and switches.", "The steepest slope of a uniform reversal's energy against its polarisation, on the route where it's least, against the coercive fields along c of (111) HfO2 films with Ce, Y or Zr: 7.7 times as large on 5 values (mark 50%). This missed our marks. Films switch by nuclei and moving walls.", "Barriers have no measured values. Other dopants weren't checked, nor the effects of vacancies or strain.", "VASP's r²SCAN+rVV10 differs by 4% on 22 barriers (of 74 meV per formula unit on average).", "In undoped crystals, on 24 barriers (of 106 meV per formula unit on average), the differences from the RPA are 5% for r²SCAN+rVV10, 7% for r²SCAN, 5% for PBEsol, 9% for LDA and 12% for HSE06.", "The free path is searched twice, the second time harder, and the lower sound one is kept. ", "Our DFT code warns that the Berry phases' mesh is coarse, but 2×2×4 k-points changed 15 polarisations by 0.3% at most.", "Another quasi-random arrangement of the dopants changed 48 uniform barriers by 11% on average, and 37 meV per formula unit at most."], "doubts": ["Some of these results are doubtful; see the notes after them."], "starting_state": {"r²SCAN+rVV10": {"a_b_c_A": [5.175, 5.04, 5.066], "volume_per_cation_site_A3": 33.03, "by_element": {"Mn": {"coordination": 5.7, "bond_A": 2.179, "bader_charge_e": 1.53}, "Hf": {"coordination": 6.5, "bond_A": 2.123, "bader_charge_e": 2.72}, "O": {"coordination": 3.4, "bond_A": 2.128, "bader_charge_e": -1.37}}, "mean_anion_shifts_from_fluorite_A": {"tetragonal_along_a": 0.272, "polar_along_c": 0.177, "antipolar_along_c": 0.177}, "moment_muB": 15.0}, "gap_eV": {"r²SCAN+rVV10": 2.22, "HSE06": 3.82}}, "uniform_reversal": {"by the tetragonal structure": {"motion": "The threefold oxygens go back through their fluorite sites, and the same layers end polar.", "no_band_to_a_reversed_state": "In r²SCAN+rVV10 the reversed state distorted past our own limits for counting it as that phase, or changed its variant. It ended 0.24 Å rms from the pure polar phase, with 3 atoms over 0.7 Å from its sites, and 28% of the way to the tetragonal phase.", "r²SCAN+rVV10": {"tetragonal_minimum": "a distorted one, in which only 22% of the Hf and Zr that could have eight bonds keep them", "anions'_mean_travel_against_the_cations_A": 0.205, "effective_charge_of_an_anion_over_that_travel_e": -2.01, "images": {"charge_switched_uC_per_cm2": [0.0, 6.6, 14.8, 23.7, 30.5, 34.9, 38.1], "energy_meV_per_formula_unit": [0.0, 6.7, 11.6, 8.2, 4.6, -4.7, -14.5], "largest_force_left_eV_per_A": 0.07}}, "top": {"r²SCAN+rVV10": {"a_b_c_A": [5.145, 5.057, 5.062], "volume_per_cation_site_A3": 32.93, "by_element": {"Mn": {"coordination": 5.7, "bond_A": 2.187, "bader_charge_e": 1.53}, "Hf": {"coordination": 6.5, "bond_A": 2.125, "bader_charge_e": 2.73}, "O": {"coordination": 3.4, "bond_A": 2.131, "bader_charge_e": -1.37}}, "mean_anion_shifts_from_fluorite_A": {"tetragonal_along_a": 0.237, "polar_along_c": 0.093, "antipolar_along_c": 0.074}, "moment_muB": 15.0}, "gap_eV": {"r²SCAN+rVV10": 2.57, "HSE06": 4.2}}}, "with the layers changing roles": {"motion": "The spacer layers turn polar as the polar ones turn into spacers. Halfway is the Pbcn structure, or the tetragonal one where the antipolar shift vanishes.", "barrier_meV_per_formula_unit": {"r²SCAN+rVV10": 56.9, "r²SCAN": 53.2, "PBEsol": 53.5, "HSE06": 55.0}, "polarisation_uC_per_cm2": {"r²SCAN+rVV10": 38.2, "r²SCAN": 37.2, "PBEsol": 38.8}, "steepest_slope_as_a_field_there_and_back_MV_per_cm": {"r²SCAN+rVV10": [9.1, 3.2], "r²SCAN": [7.7, 3.7], "PBEsol": [8.5, 3.5]}, "reversed_state's_energy_meV_per_formula_unit": {"r²SCAN+rVV10": 53.4, "r²SCAN": 49.3, "PBEsol": 49.8}, "antipolar_shift_near_halfway_A": {"r²SCAN+rVV10": 0.04, "r²SCAN": 0.04, "PBEsol": 0.04}, "r²SCAN+rVV10": {"anions'_mean_travel_against_the_cations_A": 0.423, "effective_charge_of_an_anion_over_that_travel_e": -1.96, "images": {"charge_switched_uC_per_cm2": [0.0, 3.9, 8.4, 13.9, 19.7, 27.0, 36.6, 43.6, 49.7, 55.6, 61.2, 67.9, 70.4, 73.3, 76.5], "energy_meV_per_formula_unit": [0.0, 1.6, 5.1, 8.4, 9.9, 10.4, 15.6, 25.5, 36.6, 47.1, 54.1, 57.0, 56.7, 54.9, 53.4], "largest_force_left_eV_per_A": 0.07}}, "top": {"r²SCAN+rVV10": {"a_b_c_A": [5.217, 5.057, 5.049], "volume_per_cation_site_A3": 33.3, "by_element": {"Mn": {"coordination": 5.2, "bond_A": 2.147, "bader_charge_e": 1.53}, "Hf": {"coordination": 6.3, "bond_A": 2.113, "bader_charge_e": 2.72}, "O": {"coordination": 3.3, "bond_A": 2.12, "bader_charge_e": -1.37}}, "mean_anion_shifts_from_fluorite_A": {"tetragonal_along_a": 0.305, "polar_along_c": -0.193, "antipolar_along_c": 0.192}, "moment_muB": 15.0}, "gap_eV": {"r²SCAN+rVV10": 2.15, "HSE06": 3.73}}}, "across the cation planes": {"motion": "The threefold oxygens go on through a plane of cations, by the Pbcm structure. That moves charge the opposite way to the other two routes.", "no_band_to_a_reversed_state": "In r²SCAN+rVV10 the reversed state relaxed to a structure nearer to the tetragonal phase. It ended 0.38 Å rms from the pure tetragonal phase, with 7 atoms over 0.7 Å from its sites, and 33% of the way to the polar phase."}}, "lowest_free_path_found": {"search": "PET-MAD relaxed 6 paths, towards 1 reversed state. The one that was kept, by its r²SCAN+rVV10 top, began as the route with the layers changing roles, taken as a moving front. It has 1 high summit in PET-MAD, of which r²SCAN+rVV10 refined 1.", "barrier_meV_per_formula_unit": {"r²SCAN+rVV10": 54.9, "r²SCAN": 51.2, "PBEsol": 52.0, "HSE06": 54.1}, "PET-MAD": {"deepest_well_on_the_way_under_both_polar_states_meV_per_formula_unit": 11}, "r²SCAN+rVV10": {"barrier_eV_per_cell": 1.76, "barrier_over_the_lowest_uniform_one": 0.96, "rows_of_oxygen_at_the_top": {"under a fifth of the way": 0, "on their way": 2, "over four fifths of the way": 14}}, "top": {"r²SCAN+rVV10": {"a_b_c_A": [5.229, 5.053, 5.045], "volume_per_cation_site_A3": 33.32, "by_element": {"Mn": {"coordination": 5.4, "bond_A": 2.155, "bader_charge_e": 1.53}, "Hf": {"coordination": 6.3, "bond_A": 2.113, "bader_charge_e": 2.72}, "O": {"coordination": 3.3, "bond_A": 2.12, "bader_charge_e": -1.37}}, "mean_anion_shifts_from_fluorite_A": {"tetragonal_along_a": 0.324, "polar_along_c": -0.224, "antipolar_along_c": 0.231}, "moment_muB": 15.0}, "gap_eV": {"r²SCAN+rVV10": 1.99, "HSE06": 3.56}}}, "changes": {"from": "HfO2, stress-free", "the barrier to uniform reversal with the layers changing roles, in meV per formula unit": "Not compared, as the two cases' bands pass by different structures halfway.", "the barrier on the lowest free path found, in meV per formula unit": {"r²SCAN+rVV10": -6.0, "r²SCAN": -14.2, "PBEsol": -8.0, "methods_agree_on_the_sign": "yes among these, but the polar phase isn't kept in LDA", "note": "The two paths lead to different reversed states, by different routes, which the methods can rank differently."}}, "r²SCAN+rVV10_structure_at_the_top_with_the_layers_changing_roles": {"cell_A": [[10.434, 0.0, 0.0], [0.0, 10.114, 0.0], [0.0, 0.0, 10.097]], "fractional_positions": {"Mn": "0.0033 0.9996 0.0182; 0.2374 0.5092 0.2672; 0.5158 0.4982 0.5279", "Hf": "0.0151 0.0018 0.5189; 0.9791 0.2476 0.2615; 0.9884 0.2629 0.7734; 0.0120 0.4971 0.0259; 0.0034 0.5040 0.5280; 0.9827 0.7357 0.2760; 0.9820 0.7672 0.7822; 0.2509 0.0054 0.2799; 0.2339 0.9863 0.7758; 0.2366 0.2273 0.0004; 0.2795 0.2505 0.5346; 0.2314 0.5012 0.7637; 0.2686 0.7514 0.0161; 0.2699 0.7571 0.5193; 0.5094 0.9970 0.0292; 0.5154 0.9968 0.5255; 0.4934 0.2501 0.2862; 0.4919 0.2667 0.7846; 0.5181 0.5021 0.0153; 0.4838 0.7456 0.2784; 0.4865 0.7594 0.7676; 0.7408 0.9845 0.2788; 0.7365 0.9946 0.7801; 0.7589 0.2516 0.0211; 0.7671 0.2564 0.5289; 0.7290 0.4930 0.2746; 0.7373 0.4969 0.7704; 0.7609 0.7619 0.0264; 0.7654 0.7609 0.5327", "O": "0.1630 0.0794 0.1185; 0.1006 0.1348 0.3740; 0.1827 0.0951 0.6119; 0.0958 0.1212 0.8701; 0.1218 0.3640 0.1492; 0.1151 0.3587 0.6223; 0.1374 0.3674 0.8877; 0.1421 0.6513 0.1222; 0.0730 0.5786 0.3591; 0.1721 0.6010 0.6027; 0.0726 0.6017 0.8582; 0.1377 0.8666 0.3691; 0.1110 0.8627 0.6439; 0.1345 0.8586 0.9052; 0.4047 0.1568 0.1219; 0.3513 0.1308 0.3859; 0.4387 0.1600 0.6145; 0.3363 0.1411 0.8540; 0.3609 0.3740 0.3776; 0.3620 0.3857 0.6676; 0.3834 0.3750 0.9376; 0.4099 0.6346 0.1128; 0.3222 0.6599 0.3566; 0.4194 0.6592 0.6084; 0.3291 0.6442 0.8586; 0.3505 0.8854 0.1471; 0.3967 0.8861 0.4000; 0.3643 0.8981 0.6482; 0.3880 0.8886 0.8978; 0.6684 0.1010 0.1174; 0.5856 0.0928 0.3605; 0.6832 0.0933 0.6065; 0.5827 0.1089 0.8720; 0.5890 0.3664 0.1493; 0.6479 0.3459 0.3916; 0.6232 0.3522 0.6542; 0.6399 0.3689 0.9010; 0.6685 0.6035 0.1089; 0.5741 0.5908 0.3525; 0.6799 0.6037 0.6113; 0.5749 0.6013 0.8523; 0.6053 0.8623 0.1508; 0.6431 0.8537 0.4008; 0.6144 0.8636 0.6525; 0.6321 0.8652 0.9037; 0.9138 0.1525 0.1060; 0.8403 0.1344 0.3668; 0.9328 0.1540 0.6120; 0.8289 0.1598 0.8523; 0.8525 0.3864 0.1464; 0.9032 0.3780 0.3980; 0.8666 0.3950 0.6478; 0.8906 0.3963 0.8984; 0.9079 0.6396 0.1132; 0.8303 0.6405 0.3693; 0.9271 0.6594 0.6159; 0.8226 0.6587 0.8596; 0.8670 0.8772 0.1582; 0.8961 0.8797 0.4046; 0.8644 0.8973 0.6533; 0.8788 0.8962 0.9018"}}, "notes_on_the_results": {"doubts": ["The cell that is listed as the polar phase is strongly distorted, and lies 34% of the way to the tetragonal phase. The other energies count from it.", "In LDA, the polar phase relaxed to a structure nearer to the tetragonal phase. It ended 0.39 Å rms from the pure tetragonal phase, with 6 atoms over 0.7 Å from its sites, and 31% of the way to the antipolar phase."]}, "run_times": ["tighter r²SCAN+rVV10 relaxations of the phases in our DFT code, 13 runs (93 atoms): 136 to 1,433 s each on 8 vCPUs (AMD EPYC, Intel Xeon).", "one route's r²SCAN+rVV10 relaxations and elastic bands in our DFT code, with starts and steps from PET-MAD, 3 runs (93 atoms): 747 to 5,935 s each on 8 vCPUs (AMD EPYC, Intel Xeon).", "a search for paths with PET-MAD, and its r²SCAN+rVV10 saddles in our DFT code, 2 runs (93 atoms): 621 to 763 s each on 16 vCPUs (AMD EPYC 9755).", "r²SCAN+rVV10 single points in our DFT code, with a search for lower electronic states and Bader charges (93 atoms): 2,787 s on 16 vCPUs (Intel Xeon).", "the phases, bands and saddle relaxed again in r²SCAN, in our DFT code, with steps from PET-MAD (93 atoms): 4,383 s on 8 vCPUs (Intel Xeon).", "tighter r²SCAN relaxations of the phases in our DFT code (93 atoms): 1,323 s on 8 vCPUs (Intel Xeon).", "r²SCAN single points in our DFT code, with a search for lower electronic states (93 atoms): 5,506 s on 8 vCPUs (AMD EPYC).", "the phases, bands and saddle relaxed again in PBEsol, in our DFT code, with steps from PET-MAD (93 atoms): 1,959 s on 8 vCPUs (AMD EPYC).", "tighter PBEsol relaxations of the phases in our DFT code (93 atoms): 670 s on 8 vCPUs (Intel Xeon).", "PBEsol single points in our DFT code, with a search for lower electronic states (93 atoms): 663 s on 16 vCPUs (Intel Xeon).", "the phases, bands and saddle relaxed again in LDA, in our DFT code, with steps from PET-MAD (93 atoms): 1,329 s on 8 vCPUs (Intel Xeon).", "tighter LDA relaxations of the phases in our DFT code (93 atoms): 513 s on 8 vCPUs (Intel Xeon).", "LDA single points in our DFT code, with a search for lower electronic states (93 atoms): 365 s on 16 vCPUs (AMD EPYC 9755).", "HSE06 single points in our DFT code, with a search for lower electronic states, 2 runs (93 atoms): 30 to 152 s each on one H100.", "r²SCAN+rVV10 single points in our DFT code, with a search for lower electronic states and Berry phases (93 atoms): 4,729 s on 16 vCPUs (Intel Xeon).", "r²SCAN single points in our DFT code, with a search for lower electronic states and Berry phases (93 atoms): 2,604 s on 8 vCPUs (AMD EPYC).", "PBEsol single points in our DFT code, with a search for lower electronic states and Berry phases (93 atoms): 720 s on 16 vCPUs (AMD EPYC).", "r²SCAN+rVV10 single points in our DFT code, with a search for lower electronic states, 2 runs (93 atoms): 897 to 1,161 s each on 16 vCPUs (Intel Xeon)."]}